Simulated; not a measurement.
{"formula": "Ba2CaAuO6", "space_group": "Fm-3m", "property": "relaxed structure and formation energy", "method": {"name": "r²SCAN", "program": "our DFT code", "known_error": "On oxides and halides in our tests, it missed measured formation enthalpies by 0.07 eV per atom and volumes by 1% on average. Its competing phases and elements may have used any of our builds. Put on one zero, their energies agreed within 0.13 meV per atom in nine of ten, but about one magnetic run in fifty ended in another state."}, "notes": ["A learned potential took the relaxation's first steps, and DFT finished it. No distortion of lower symmetry was looked for, except any that an order of spins or orbitals brings, so the crystal may be unstable against one.", "The values with spin–orbit coupling rest on a further run, with no atom moved and the spins started along c. All the others leave it out. In our tests on six compounds, our DFT code and VASP differed by 0.01 eV per atom on average in the coupling's effect on the formation energy.", "The hull is built from a list of measured and predicted phases of these elements, in the same method. Most of those were relaxed by a learned potential and then loosely by DFT, which in a few left the potential's cell as it was.", "In our tests the cohesive energies of 22 transition metals missed by 0.4 eV per atom on average, and a compound carries its elements' errors in proportion.", "The states at the Fermi level are averaged over about 0.1 eV.", "The formation energy is relative to bcc Ba, fcc Ca, fcc Au and O₂ molecules.", "Our list of phases has no other structure of this formula, so none was compared.", "Without a U, r²SCAN can turn an insulating oxide or halide with moments into a metal.", "r²SCAN can give a metal moments that are too large, or that the real one lacks, and can choose the wrong order."], "structure": {"cell": {"a": 8.414}, "sites": [["Ba", "8c", 0.25, 0.25, 0.25], ["Ca", "4a", 0, 0, 0], ["Au", "4b", 0.5, 0.5, 0.5], ["O", "24e", 0.2656, 0, 0]], "relaxed_in": "r²SCAN", "before_relaxation": {"source": "a calculated one from the Alexandria database", "space_group": "Fm-3m", "cell": {"a": 8.538}, "sites": [["Ba", "8c", 0.25, 0.25, 0.25], ["Ca", "4a", 0, 0, 0], ["Au", "4b", 0.5, 0.5, 0.5], ["O", "24e", 0.2642, 0, 0]]}}, "values": {"formation_energy_eV_per_atom": -1.934, "energy_above_hull_meV_per_atom": 75, "cohesive_energy_eV_per_atom": 4.6, "band_gap_eV": 0.0, "states_at_fermi_level_per_eV_per_atom": 0.84, "unenhanced_sommerfeld_coefficient_mJ_per_K2_per_mol_of_atoms": 1.99, "density_g_per_cm3": 6.78, "volume_Å3_per_atom": 14.89, "magnetic_order": "ferromagnetic", "kind_of_order_is_decided_in_this_method": true, "net_moment_μB_per_formula_unit": 1.0, "formation_energy_with_spin_orbit_eV_per_atom": -1.961, "band_gap_with_spin_orbit_eV": 0.0, "states_at_fermi_level_with_spin_orbit_per_eV_per_atom": 0.81, "dimensions_of_bonding": 3, "is_polar": false, "nearest_neighbours_Å": {"Au–O": 1.97, "Ca–O": 2.23, "Ba–O": 2.98}, "neighbours": {"Ba": "12 O at 2.98 Å [BaO₁₂ cuboctahedron]", "Ca": "6 O at 2.23 Å [CaO₆ octahedron]", "Au": "6 O at 1.97 Å [AuO₆ octahedron]", "O": "1 Au at 1.97 Å, 1 Ca at 2.23 Å and 4 Ba at 2.98 Å"}, "shortest_distances_of_other_pairs_Å": {"Ba–Ca": 3.64, "Ba–Au": 3.64}, "lowest_mixture_of_other_formulas": [{"formula": "BaO2", "space_group": "I4/mmm", "share_of_atoms": 0.45, "formation_energy_eV_per_atom": -2.087, "structure_is_from": "the Materials Project"}, {"formula": "BaAu2O4", "space_group": "I4_1/a", "share_of_atoms": 0.35, "formation_energy_eV_per_atom": -1.218, "structure_is_from": "the Materials Project"}, {"formula": "CaO", "space_group": "Fm-3m", "share_of_atoms": 0.2, "formation_energy_eV_per_atom": -3.219, "structure_is_from": "the Materials Project"}], "energy_above_that_mixture_meV_per_atom": 75}, "notes_on_the_results": {"notes": ["Through its 12 O, Ba shares faces with 6 Ba, 4 Ca and 4 Au, and corners with 12 Ba. Through its 6 O, Ca shares faces with 8 Ba, and corners with 6 Au. Through its 6 O, Au shares faces with 8 Ba, and corners with 6 Ca."]}, "run_times": {"relaxation_and_ground_state": ["The learned potential PET-MAD, first guess at the structure, which DFT may not use (10 atoms): 10 s on 4 vCPUs (AMD EPYC).", "Our DFT code, r²SCAN single point, 9 runs: from 4 s (10 atoms, 5×5×5 k-mesh, light settings) to 13 s (20 atoms, 64 k-points, spin-polarised, light settings) on 4 vCPUs (AMD EPYC), summing to 74 s.", "Our DFT code, r²SCAN relaxation (10 atoms, 7×7×7 k-mesh, spin-polarised, 5 steps): 8 s on 16 vCPUs (AMD EPYC).", "Our DFT code, r²SCAN single point with band energies (10 atoms, 9×9×9 k-mesh, bands at 68 k-points, spin-polarised): 9 s on 16 vCPUs (AMD EPYC).", "Our DFT code, r²SCAN single point with band energies (10 atoms, 9×9×9 k-mesh, bands at 17 k-points, spin-polarised): 11 s on 4 vCPUs (AMD EPYC).", "Our DFT code, r²SCAN single point with density of states (10 atoms, 5×5×5 k-mesh, 10×10×10 k-mesh for the density of states, spin-polarised): 10 s on 4 vCPUs (AMD EPYC).", "Our DFT code, r²SCAN+SOC single point with density of states (10 atoms, 5×5×5 k-mesh, 10×10×10 k-mesh for the density of states): 19 s on 16 vCPUs (AMD EPYC).", "Together these used 17 vCPU-minutes."]}}